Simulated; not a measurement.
{"formula": "Sr3Zn4Ga2", "space_group": "C2/m", "property": "magnetic moments under pressure", "method": {"name": "r²SCAN, from cells of slightly less and more volume with the shape and atoms relaxed, at 0 K", "program": "dft", "known_error": "In our tests of r²SCAN on three strongly magnetic metals, the net moment's fall with pressure was within 12% of the measured one in two of them, but three times too small in YFe₂, and in 29 crystals whose d ln m/d ln V was 1 or more, another meta-GGA found no magnetic order in half, and typically differed by a factor of two in the rest."}, "caution": "The crystal's structure or ground state is in some doubt; see the notes after the results.", "values": {"log_moment_slope_with_log_volume": 1.05, "hydrostatic_bulk_modulus_GPa": 42.2}, "structure": {"cell": {"a": 11.382, "b": 4.437, "c": 8.993, "beta": 106.85}, "sites": [["Sr", "2a", 0, 0, 0], ["Sr", "4i", 0.3807, 0, 0.6256], ["Zn", "4i", 0.0881, 0, 0.6394], ["Zn", "4i", 0.2721, 0, 0.9266], ["Ga", "4i", 0.3076, 0, 0.2327]], "relaxed_in": "r²SCAN", "starting_structure": "a calculated one from the Alexandria database"}, "ground_state": {"method": "r²SCAN", "program": "dft", "energy_above_hull_meV_per_atom": 56, "magnetic_order": "ferromagnetic", "kind_of_order_is_decided_in_this_method": false}, "notes_on_the_results": {"notes": ["With 2% less and more volume (steps of 0.02 in ln V), and the shape and atoms relaxed, in the same magnetic order, the pressure changes by +0.88 and −0.80 GPa, which is a bulk modulus of 42.2 GPa. Each 1% of volume changes a by 0.36%, b by 0.23% and c by 0.37%, and the angles too.", "The integral of the spin density's size, which is 0.07 μB per atom, changes by −2.40% when squeezed and by +1.80% when stretched, so d ln m/d ln V is 1.05. The net moment changes by −0.012 and +0.007 μB per formula unit.", "The remaining notes are on the crystal's structure and ground state.", "Another structure of this formula, one from Alexandria in space group C2/m too but with its atoms arranged differently, lies 49 meV per atom below the crystal.", "The magnetic order is undecided, since no order with opposed spins was tried. DFT often gives a metal weak moments that the real one lacks, so this one's may not be real."]}, "run_times": {"this_property": ["r²SCAN relaxation in a fixed cell, 7 runs (9 atoms, 480 k-points, spin-polarised): from 51 s (1 step) to 2.8 min (4 steps) on 16 vCPUs (Intel Xeon), summing to 13 min."]}}